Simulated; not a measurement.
{"formula": "Hf6FeSn2", "space_group": "P-62m", "property": "magnetic ground state among collinear orders", "method": {"name": "r²SCAN", "program": "dft", "known_error": "On metals of V to Ni other than oxides and halides in our tests, it told rightly whether a magnet has a net moment or is an antiferromagnet in 82 of 96, made strong magnets' net moments 14% too large on average, and gave moments to 13 of 22 that have no magnetic order. Its competing phases and elements may have used any of our builds. Put on one zero, their energies agreed within 0.13 meV per atom in nine of ten, but about one magnetic run in fifty ended in another state."}, "notes": ["The moments are spins alone, and a site's is that within a sphere whose radius is about 0.4 of its atom's shortest bond.", "A label such as Hf2 counts that element's sites, in the structure's order.", "The values with spin–orbit coupling rest on a further run, with no atom moved and the spins started along c. All the others leave it out.", "Moments that are too large can reverse the polarisation's sign, as they do in iron.", "In our tests r²SCAN made most magnetic metals' net moments too large, a few by over half. A weak moment can be several times too large, and even a large one may not be real."], "caution": "Some of these results are doubtful; see the notes after them.", "values": {"magnetic_order": "ferromagnetic", "kind_of_order_is_decided_in_this_method": false, "net_moment_μB_per_formula_unit": 0.88, "magnetisation_T": 0.055, "site_moments_μB": {"Hf2": -0.08, "Fe": 1.38}, "spin_polarisation_at_fermi_level_percent": -11, "with_spin_orbit": {"sizes_of_spin_moments_μB": {"Fe": 1.43}, "net_spin_moment_μB_per_formula_unit": 1.15}, "without_it_on_the_same_k_points": {"sizes_of_spin_moments_μB": {"Fe": 1.45}, "net_spin_moment_μB_per_formula_unit": 1.19}, "list_of_orders": [{"order": "parallel spins", "energy_meV_per_magnetic_atom": 0}, {"order": "spins opposed in none of the Fe–Fe pairs at 3.40 Å and 2/3 at 7.95 Å", "energy_meV_per_magnetic_atom": 1.2}, {"order": "spins opposed in half of the Fe–Fe pairs at 3.40 Å and 2/3 at 7.95 Å (1.0 μB on Fe)", "energy_meV_per_magnetic_atom": 68}, {"order": "spins opposed in half of the Fe–Fe pairs at 3.40 Å and none at 7.95 Å (0.9 μB on Fe)", "energy_meV_per_magnetic_atom": 71}, {"order": "spins opposed in all of the Fe–Fe pairs at 3.40 Å and 2/3 at 7.95 Å (0.3 μB on Fe)", "energy_meV_per_magnetic_atom": 77}]}, "structure": {"cell": {"a": 7.934, "c": 3.411}, "sites": [["Hf", "3f", 0.3869, 0, 0], ["Hf", "3g", 0.757, 0, 0.5], ["Fe", "1a", 0, 0, 0], ["Sn", "2d", "1/3", "2/3", 0.5]], "relaxed_in": "r²SCAN", "starting_structure": "a calculated one from the Open Quantum Materials Database"}, "ground_state": {"method": "r²SCAN", "program": "dft", "energy_above_hull_meV_per_atom": 0}, "notes_on_the_results": {"notes": ["By their coarse meshes of k-points, the list's energies can be several meV off.", "The polarisation is averaged over about 0.1 eV, and is negative since it favours the minority spin.", "The magnetic order is undecided, since the lowest states are too close to rank with confidence. One of them has opposed spins and no net moment, and the values are for another.", "This is the lowest state found from 11 collinear starts. The list's distances and energies, per Fe, are from rougher runs with fewer k-points, on the structure relaxed from parallel spins. With the two compared states relaxed and with the full k-points, the best other state lies 0.4 meV per Fe higher. The list leaves out further states, from +77 up."]}}